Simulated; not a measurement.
{"formula": "BaGa2Si2O8", "space_group": "C2/c", "property": "relaxed structure and ground state", "method": {"name": "r²SCAN", "program": "dft", "in_general": "The crystal is relaxed with density functional theory in a plane-wave PAW code, using r²SCAN, a meta-GGA functional, with spin. DFT starts from a learned potential's guess (PET-MAD or PET-OMat) where that lies near the starting structure, and from the starting structure too where the guess goes far. A few collinear magnetic orders are tried wherever a moment survives, and the relaxation keeps the starting symmetry unless such an order lowers it. All this is at 0 K, for perfectly ordered crystals, without zero-point energy, spin–orbit coupling, a Hubbard U or long-range dispersion forces."}, "structure": {"cell": {"a": 13.497, "b": 13.243, "c": 8.75, "beta": 100.86}, "sites": [["Ba", "8f", 0.1861, 0.2499, 0.2157], ["Ga", "8f", 0.0762, 0.1239, 0.534], ["Ga", "8f", 0.1301, 0.434, 0.886], ["Si", "8f", 0.0766, 0.3621, 0.5204], ["Si", "8f", 0.1444, 0.0706, 0.9046], ["O", "8f", 0.0447, 0.3676, 0.9917], ["O", "8f", 0.0604, 0.1172, 0.9967], ["O", "8f", 0.1072, 0.2496, 0.4689], ["O", "8f", 0.1159, 0.4308, 0.3894], ["O", "8f", 0.1353, 0.051, 0.3984], ["O", "8f", 0.1376, 0.3838, 0.6951], ["O", "8f", 0.1425, 0.1187, 0.7341], ["O", "8f", 0.2499, 0.1159, 0.0043]], "relaxed_in": "r²SCAN", "starting_structure": "a measured one from the Crystallography Open Database", "before_relaxation": {"space_group": "C2/c", "cell": {"a": 13.468, "b": 13.212, "c": 8.726, "beta": 100.88}, "sites": [["Ba", "8f", 0.1848, 0.2497, 0.2153], ["Ga", "8f", 0.0763, 0.1245, 0.5335], ["Ga", "8f", 0.1311, 0.4343, 0.8858], ["Si", "8f", 0.0763, 0.3628, 0.5206], ["Si", "8f", 0.144, 0.0694, 0.9024], ["O", "8f", 0.0448, 0.3687, 0.9911], ["O", "8f", 0.0597, 0.1175, 0.9943], ["O", "8f", 0.1061, 0.2502, 0.4688], ["O", "8f", 0.1159, 0.4308, 0.3897], ["O", "8f", 0.1349, 0.0521, 0.398], ["O", "8f", 0.1383, 0.3838, 0.6954], ["O", "8f", 0.1434, 0.1179, 0.7317], ["O", "8f", 0.2499, 0.1159, 0.0041]]}}, "values": {"volume_Å3_per_atom": 14.77, "density_g_per_cm3": 3.99, "formation_energy_eV_per_atom": -2.779, "cohesive_energy_eV_per_atom": 5.84, "band_gap_eV": 4.81, "least_direct_gap_eV": 4.83, "magnetic_order": "none"}, "measured": ["Measured at an unlisted temperature: a = 13.468 Å, b = 13.212 Å, c = 8.726 Å and β = 100.88° (Kroll et al., Acta Crystallographica B 34, 359, 1978; COD 2106371). The relaxed volume is 0.7% larger. In the measured cell, the relaxed fractional coordinates put every atom within 0.03 Å of its measured place."], "notes_on_the_results": {"notes": ["Relaxed BaGa₂Si₂O₈: space group C2/c, 52 atoms in the primitive cell, 14.77 Å³ per atom, 3.99 g/cm³", "Neighbours: Ba has 9 O at 2.63 to 3.22 Å [1 more O at 3.54 Å]. Ga1 and Ga2 have 4 O at 1.80 to 1.84 Å [GaO₄, with angles of 97 to 116°]. Si1 and Si2 have 4 O at 1.61 to 1.64 Å [SiO₄ tetrahedron, angles 101 to 116°]. O1, O2, O3 and O7 have 1 Si at 1.62 to 1.63 Å, 1 Ga at 1.81 to 1.83 Å (Si–O–Ga 131 to 146°) and 1 Ba at 2.63 to 2.92 Å. O4, O5 and O6 have 1 Si at 1.61 to 1.63 Å, 1 Ga at 1.80 to 1.83 Å (Si–O–Ga 123 to 146°) and 1 Ba at 2.95 to 3.22 Å. O8 has 1 Si at 1.64 Å, 1 Ga at 1.84 Å (Si–O–Ga 137°) and 2 Ba at 2.81 and 2.87 Å. The shortest Ga–Si distance is 3.03 Å, Ba–Si 3.58 Å, Ba–Ga 3.70 Å and Ga–Ga 3.85 Å.", "Formation energy: −2.779 eV per atom, from bcc Ba (space group Im-3m), α-Ga (space group Cmce), Si (space group Fd-3m) and O₂ molecules.", "Magnetism: no moments survive from a start with parallel spins.", "Band gap (r²SCAN): 4.81 eV, indirect, from the zone-boundary point k = (1, 0, 0) to Γ. The least direct gap is 4.83 eV, at Γ. Here k is in the reciprocal axes of the conventional cell."]}, "run_times": {"this_calculation": ["The learned potential PET-MAD, first guess at the structure, which DFT may not use (52 atoms): 23 s on 4 vCPUs (AMD EPYC).", "r²SCAN single point, 2 runs (52 atoms): 25 s (18 k-points, spin-polarised) and 25 s (60 k-points) on 16 vCPUs.", "r²SCAN relaxation (52 atoms, 18 k-points, 5 steps): 21 s on 16 vCPUs (Intel Xeon).", "r²SCAN single point with band energies, 2 runs (52 atoms, 18 k-points): 28 s (bands at 19 k-points) and 48 s (bands at 58 k-points) on 16 vCPUs.", "Together these used 41 vCPU-minutes."]}}